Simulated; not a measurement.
{"formula": "SrBi2Nb2O9", "space_group": "Cmc2_1", "property": "the optical frequencies, with the atoms that move in each", "method": {"name": "lattice dynamics at Γ, starting from the crystal as relaxed in r²SCAN0", "program": "our DFT code", "run_in": "r²SCAN0", "as_run": ["Our DFT code calculated the vibrations at Γ by perturbation theory in r²SCAN0, for the relaxed crystal. The force constants come from a coarser k-mesh than usual, and are corrected by the change that r²SCAN shows between the two."], "in_general": "The harmonic frequencies at the zone centre of the primitive cell are calculated in the ground state's own method and magnetic order, for a metal or an insulator. They leave out the longitudinal shift, anharmonicity and the rest of the zone, so they can't show that a crystal is stable. Against 15 or more crystals' measurements, r²SCAN's and HSE06's highest frequency was typically 2 or 3% off, more if soft. Our DFT code gives the force constants, or VASP the forces on displaced atoms, from which our own scripts take them. The scripts impose the crystal's symmetry and the acoustic sum rule, and find the modes."}, "notes": ["Our DFT code calculated the vibrations at Γ by perturbation theory in r²SCAN0, for the relaxed crystal. The force constants come from a coarser k-mesh than usual, and are corrected by the change that r²SCAN shows between the two."], "values": {"lowest_optical_vibration_at_Γ_in_cm⁻¹": 39, "highest_vibration_at_Γ_without_the_longitudinal_shift_in_cm⁻¹": 930}, "structure": {"cell": {"a": 24.85, "b": 5.54, "c": 5.566}, "sites": [["Sr", "4a", 0, 0.251, 0], ["Bi", "8b", 0.1999, 0.2208, 0.0897], ["Nb", "8b", 0.0834, 0.2499, 0.4997], ["O", "4a", 0, 0.2922, 0.468], ["O", "8b", 0.0681, 0.0148, 0.7376], ["O", "8b", 0.0834, 0.4809, 0.2073], ["O", "8b", 0.1566, 0.1898, 0.4632], ["O", "8b", 0.2509, 0.4759, 0.2849]], "relaxed_in": "r²SCAN0", "starting_structure": "a calculated one from the Materials Project"}, "notes_on_the_results": {"notes": ["Optical vibrations at Γ in cm⁻¹, each with the element that has the largest share of its kinetic energy: 39 (55% Bi), 43 (87% Bi), 45 (48% Bi), 47 (68% Bi), 75 (55% Bi), 78 (79% Bi), 87 (91% Bi), 89 (98% Bi), 92 (72% O), 98 (72% O), 105 (44% Bi), 113 (53% Bi), 126 (59% Bi), 127 (59% Nb), 131 (53% O), 141 (69% Bi), 141 (86% Sr), 142 (69% O), 143 (54% Sr), 155 (66% Sr), 156 (72% O), 156 (87% Bi), 158 (59% Nb), 165 (62% Sr), 167 (50% Sr), 183 (59% Sr), 184 (49% Nb), 213 (70% O), 215 (72% O), 216 (62% O), 230 (68% O), 233 (74% O), 234 (82% O), 236 (86% O), 244 (77% O), 246 (86% O), 254 (91% O), 262 (82% O), 273 (88% O), 276 (82% O), 278 (97% O), 284 (53% Nb), 287 (86% O), 312 (96% O), 315 (95% O), 317 (92% O), 324 (72% Nb), 333 (98% O), 339 (52% O), 343 (71% Nb), 347 (75% O), 367 (91% O), 371 (98% O), 379 (52% Nb), 382 (99% O), 434 (91% O), 437 (100% O), 441 (98% O), 445 (90% O), 452 (92% O), 453 (99% O), 460 (96% O), 462 (87% O), 468 (88% O), 486 (98% O), 512 (99% O), 537 (96% O), 560 (99% O), 581 (99% O), 582 (94% O), 588 (98% O), 609 (97% O), 644 (85% O), 645 (87% O), 657 (90% O), 658 (85% O), 669 (92% O), 771 (97% O), 821 (86% O), 929 (99% O), 930 (99% O). In a polar crystal these are the transverse frequencies.", "Each element's frequency in cm⁻¹, if one of its atoms moved in every primitive cell, all in step, with the other atoms held, as a root mean square over sites and directions: Sr 157, Bi 127, Nb 302 and O 449. The root mean square of all the frequencies at Γ, with the three acoustic ones as zero, is 383 cm⁻¹."]}, "run_times": {"this_calculation": ["Our DFT code, r²SCAN0 DFPT Γ-point phonons with their ground state (28 atoms, 15 k-points): 1.7 h on 32 vCPUs (Intel Xeon).", "Our DFT code, r²SCAN DFPT Γ-point phonons with their ground state, 2 runs (28 atoms): 2.1 min (15 k-points) and 2.8 min (48 k-points) on 16 vCPUs (Intel Xeon).", "Together these used 55 vCPU-hours."]}}